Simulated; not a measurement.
{"formula": "Ba3ScTi2O8", "space_group": "P-3m1", "property": "plasma frequency and Fermi velocity", "method": {"name": "r²SCAN+U (U = 1.4 eV on Ti)", "program": "The DFT code and BoltzTraP2 26.3.1", "known_error": "In our tests on 28 metals, its plasma frequencies missed the measured ones by 13% in the median and were mostly too high, most of all in the magnets Fe and FeSn, at 1.7 and 2.6 times the measured."}, "notes": ["BoltzTraP2 interpolated the bands from 290 irreducible k-points. The sums over the Fermi surface are at 300 K, without spin–orbit coupling. The plasma frequency is Drude's, unscreened. All electrons are taken to have one mean free path λ, which isn't calculated. Correlations that make electrons heavier are left out.", "These figures depend on the U, and this method can leave a real Mott insulator metallic.", "These are the figures of the magnetic order that is given, and can change much with that order.", "The remaining notes are on the crystal's structure and ground state.", "r²SCAN+U can choose the wrong magnetic order, or give one to a crystal that really has none."], "caution": "The crystal's structure or ground state is in some doubt; see the notes after the results.", "structure": {"cell": {"a": 5.851, "c": 7.506}, "sites": [["Ba", "1a", 0, 0, 0], ["Ba", "2d", "1/3", "2/3", 0.3484], ["Sc", "1b", 0, 0, 0.5], ["Ti", "2d", "1/3", "2/3", 0.7819], ["O", "2d", "1/3", "2/3", 0.0197], ["O", "6i", 0.1665, 0.8335, 0.6756]], "relaxed_in": "r²SCAN+U (U = 1.4 eV on Ti)", "starting_structure": "a calculated one from the Alexandria database"}, "values": {"plasma_frequency_eV": 1.26, "rms_fermi_velocity_1e5_m_per_s": 2.03, "resistivity_times_mean_free_path_1e-16_ohm_m2": 65.8, "lowest_plasma_frequency_eV": 0.82, "highest_plasma_frequency_eV": 1.44, "resistivity_times_mean_free_path_along_best_axis_1e-16_ohm_m2": 50.4, "resistivity_times_mean_free_path_along_worst_axis_1e-16_ohm_m2": 168, "spin_polarisation_of_current_percent": 100}, "ground_state": {"method": "r²SCAN+U", "program": "dft", "energy_above_hull_meV_per_atom": 95, "magnetic_order": "ferromagnetic", "kind_of_order_is_decided_in_this_method": false}, "notes_on_the_results": {"notes": ["The plasma frequency is 1.44 eV in the ab plane and 0.82 along c, with a root mean square of 1.26.", "The resistivity times λ is 50.4 × 10⁻¹⁶ Ω m² in the ab plane and 168 along c, with a harmonic mean of 65.8.", "The mean plasma frequency is 1.26 eV for the majority spin and 0.02 eV for the minority spin, which add in squares. In these sums the two spins have 0.24 and 0.00 states per eV and atom. With one relaxation time, the current's spin polarisation is 100%, in favour of the majority spin.", "The remaining notes are on the crystal's structure and ground state.", "The lowest calculated mixture of competing phases rests on the fitted energy of Ti, with which that metal's compounds are usually off by 0.1 eV for each of its atoms, and seldom by over 0.3. Alloys and other metal-rich compounds of Ti are left out in r²SCAN+U, and one of them might lower the mixture.", "The magnetic order is undecided, since the lowest states are too close to rank with confidence.", "The Sc and Ti ions lie on a symmetry axis and, by a rough count from the net moment, may have their d level partly filled, and no run started from a Jahn–Teller distortion that alternates from ion to ion. So r²SCAN+U could have missed a gap that needs such a distortion, or an order of the orbitals or charges.", "The ground state's Fermi level lies about 0.5 eV above a gap of about 4.2 eV, with 1 electron between them for every 14 atoms.", "The crystal comes out as a metal with its U, which suits insulators: a U favours moments, and an order of charges or orbitals that would open a gap can be missed."]}, "run_times": {"this_property": ["r²SCAN+U single point with band energies, 5 runs (14 atoms, 576 k-points, spin-polarised): from 19 s (bands at 50 k-points) to 44 s (bands at 320 k-points) on 16 vCPUs (AMD EPYC), summing to 2.5 min.", "BoltzTraP2, band interpolation and Boltzmann transport, 3 runs (14 atoms, 8 bands): from 2 s (50 irreducible k-points) to 3 s (290 irreducible k-points) on 4 vCPUs (AMD EPYC), summing to 8 s.", "Together these used 40 vCPU-minutes."]}}